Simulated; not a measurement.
{"material": "amorphous SiO₂/largely crystalline HfO₂ with an oxide layer of 75% Ge and 25% Pa", "family": "dipole layers between amorphous silica and largely crystalline hafnia", "design": {"dopant": "Pa", "codopant": "Ge", "share": 75}, "added_cations_1e14_per_cm2": {"Ge": 5.44, "Pa": 1.81}, "method": "Learned potentials made this structure. NEP89 quenched the two films, and PET-MAD relaxed them, and then, with every mass set to 25 u, melted the middle of the stack at 5000 K, held it at 3200 K for 4.5 ps, cooled it to 1400 K in 9 ps and then to 100 K, and relaxed it. r²SCAN at 500 eV (PAW, Γ point, dipole correction) then relaxed it for up to 12 steps, towards 0.12 eV/Å. Atoms tagged 0 stayed where the potentials put them, and those tagged 2 moved as one body. The undoped stacks' and crystalline oxides' values were calculated beforehand in the DFT code, with the same PAW files. A threshold shift is the vacuum step of a blank, which is the same stack with a layer of HfO₂, less this stack's.", "check_against_measurements": "This method missed its check: for six elements, differences between mean shifts were 0.32 V off, where 0.25 was allowed and predicting no change gives 0.44. That supports a large change's direction, and not its size. The other quantities are unchecked. No measured shift was compared for Ge. No measured shift was compared for Pa.", "limits": "There is no silicon channel, gate metal or fixed charge, and the layer was put at the interface by hand. The potentials have no explicit long-range electrostatics. PET-MAD's energies favour large dipoles more than r²SCAN's do, so it probably exaggerates differences between layers. The slab's free faces can set its gap. The melt's height is fixed by an assumed volume for each oxide, which the added thickness mostly repeats.", "note": "This is one small glass. Its step scatters from glass to glass by 0.6 to 1.2 V, depending on the layer, so only the mean of many is a prediction. A state's shares are as the DFT code divides it among the atoms, and another division would give other shares.", "zero_of_the_shifts": "The blank only adds HfO₂ to HfO₂, which should shift nothing, yet its vacuum step lies 0.26 ± 0.05 V from that of the stack with no layer, for an unknown cause. So the zero of these shifts is unsure by about that much, and those from the blank were mostly more negative than the measured ones. This layer's mean shift is negative from the blank and positive from the stack with no layer, so the calculation doesn't show which way it moves a threshold.", "threshold_shift_of_all_cells_V": {"mean": -0.126, "standard_error": 0.066, "cells": 125, "mean_from_the_stack_with_no_layer": 0.135}, "r2SCAN": {"vacuum_step_hafnia_less_silica_eV": -1.898, "slab_gap_eV": 2.78, "highest_filled_state_shares": {"O": 0.84, "Si": 0.01, "Hf": 0.02, "Ge": 0.01, "Pa": 0.13}, "lowest_empty_state_shares": {"O": 0.09, "Si": 0.0, "Hf": 0.0, "Ge": 0.0, "Pa": 0.91}, "threshold_shift_V": 0.608, "largest_force_left_eV_per_angstrom": 0.099, "dopants": {"Ge": {"effective_coordination_number": 4.11, "oxygen_bond_angstrom": 1.774, "share_of_its_oxygens_on_Si": 0.3, "share_of_its_oxygens_on_Hf": 0.52}, "Pa": {"effective_coordination_number": 4.05, "oxygen_bond_angstrom": 2.09, "share_of_its_oxygens_on_Si": 0.25, "share_of_its_oxygens_on_Hf": 0.38}}, "Si_O_Si_bridges": 42, "oxygens_on_one_Si": 12, "O_O_bonds": 0}, "structure_from_the_learned_potentials": {"cell_angstrom": [10.5, 10.5, 30.0], "elements": "O Si O Si O O O Si Si Si Si O O O O O O O Si O O O O O O O O Si Si O O O Si Si Si Si O O O O O Si O Si Si O O Si O O O Si Si Si O O Si O O O O O O O O O O Si Si O O Si O O O Hf Hf O O O O Hf Hf O O Hf O O O Hf Hf O Hf O O O O O O Hf Hf Hf O Hf Hf O O O O O O O O O Hf Hf Hf O O O O Hf Hf O O O Hf O O Hf O Hf Hf O Hf O O O O Hf O O O O O O O O O O Ge O Ge O Pa O O Ge O Pa Ge O O O O O Ge Ge O", "tags": "0001110010001000011100110010001011000011000011100001111111001111101111101221112211222212211111211122221112111111111222212222221111212121221222221111111111111111111111111", "positions_angstrom": [[5.39, 8.342, 6.112], [2.246, 3.444, 6.196], [2.34, 6.485, 8.18], [3.636, 9.131, 10.923], [9.007, 5.39, 10.793], [3.865, 5.408, 15.712], [1.194, 2.421, 5.478], [0.856, 8.887, 6.695], [7.794, 4.422, 10.42], [4.861, 2.137, 6.811], [2.404, 6.354, 6.551], [0.125, 1.775, 7.804], [9.633, 9.513, 10.794], [1.341, 10.381, 6.257], [5.27, 7.155, 8.428], [6.27, 3.005, 6.823], [5.158, 4.375, 8.671], [0.858, 4.711, 11.806], [2.716, 1.527, 10.873], [0.941, 4.171, 14.46], [3.773, 2.955, 5.904], [7.704, 4.504, 8.706], [8.721, 0.19, 12.995], [0.651, 9.626, 13.142], [3.962, 6.274, 6.182], [1.108, 8.76, 8.292], [2.571, 8.126, 10.262], [6.443, 4.4, 7.675], [5.823, 9.786, 6.726], [7.312, 9.922, 6.137], [7.45, 0.354, 10.421], [1.628, 7.661, 5.956], [6.642, 5.373, 13.08], [7.077, 1.75, 11.091], [0.986, 2.712, 8.784], [5.941, 8.342, 9.283], [6.418, 5.698, 6.683], [5.719, 9.681, 8.355], [3.505, 0.176, 10.407], [2.98, 10.433, 14.838], [4.353, 1.982, 8.362], [0.433, 1.247, 6.3], [5.031, 0.62, 6.252], [8.786, 10.09, 6.69], [9.641, 9.473, 12.434], [5.12, 8.555, 10.649], [3.369, 9.141, 12.507], [1.553, 7.498, 9.194], [9.752, 8.802, 6.427], [9.444, 0.815, 5.838], [1.853, 4.984, 5.861], [1.498, 5.118, 13.24], [0.053, 5.138, 10.492], [6.022, 8.142, 14.57], [9.332, 3.928, 16.87], [3.51, 2.945, 10.609], [7.271, 0.489, 13.667], [5.971, 2.523, 10.25], [0.121, 3.906, 9.431], [8.699, 10.322, 8.305], [7.535, 8.325, 9.612], [6.642, 5.065, 11.459], [7.99, 4.919, 13.879], [0.478, 6.595, 9.93], [1.415, 1.694, 9.952], [2.088, 3.343, 7.795], [0.802, 9.182, 18.757], [8.384, 9.728, 9.767], [4.682, 3.052, 9.501], [8.213, 2.923, 10.988], [6.508, 9.59, 14.048], [5.295, 6.881, 6.826], [5.79, 6.446, 18.605], [7.819, 0.575, 24.517], [7.491, 9.325, 22.704], [5.016, 5.665, 20.316], [9.987, 9.264, 20.362], [8.717, 7.554, 20.693], [10.26, 0.58, 24.466], [4.962, 9.332, 22.508], [9.812, 6.524, 15.995], [2.08, 7.601, 19.011], [1.128, 4.075, 22.993], [2.568, 4.074, 24.519], [5.009, 7.58, 24.466], [8.964, 5.825, 24.093], [6.234, 0.578, 20.998], [7.819, 4.075, 24.522], [2.241, 2.325, 22.705], [10.289, 2.256, 20.286], [10.442, 7.764, 14.621], [3.148, 8.985, 19.939], [5.392, 2.355, 20.257], [8.752, 9.186, 18.655], [2.569, 0.574, 24.519], [8.843, 0.682, 20.185], [3.371, 7.693, 17.396], [9.344, 9.35, 15.478], [7.491, 2.326, 22.706], [3.713, 5.824, 24.094], [3.714, 9.324, 24.093], [6.378, 4.077, 22.994], [9.173, 3.875, 20.067], [9.904, 5.711, 20.408], [7.438, 7.705, 19.152], [2.241, 9.325, 22.704], [2.833, 10.355, 17.378], [8.657, 6.151, 18.593], [0.636, 1.631, 15.552], [1.0, 4.354, 20.832], [3.321, 2.795, 14.996], [6.224, 4.165, 20.905], [0.665, 5.804, 18.57], [0.268, 1.227, 18.422], [2.231, 4.177, 19.081], [1.127, 0.575, 22.994], [8.965, 2.326, 24.094], [10.26, 4.08, 24.463], [10.214, 2.332, 22.509], [6.613, 1.915, 18.823], [7.819, 7.575, 24.518], [1.128, 7.575, 22.991], [8.964, 9.325, 24.093], [2.568, 7.574, 24.517], [10.212, 9.334, 22.507], [10.212, 5.834, 22.508], [5.0, 9.592, 20.418], [6.384, 4.772, 16.51], [1.855, 2.366, 19.726], [5.064, 6.575, 16.69], [2.241, 5.824, 22.704], [2.17, 0.381, 19.169], [6.378, 7.575, 22.993], [1.829, 3.726, 17.209], [6.378, 0.575, 22.992], [5.662, 4.209, 13.82], [7.491, 5.824, 22.707], [10.26, 7.58, 24.464], [5.972, 7.617, 20.785], [3.714, 2.324, 24.095], [4.963, 2.331, 22.51], [5.009, 4.079, 24.466], [5.009, 0.577, 24.465], [4.962, 5.834, 22.509], [9.199, 8.065, 13.046], [6.131, 6.898, 13.467], [2.321, 1.334, 12.433], [0.864, 0.339, 20.883], [4.006, 0.866, 19.911], [1.329, 8.635, 15.873], [9.77, 5.527, 17.36], [6.469, 1.352, 12.535], [3.024, 9.122, 16.086], [4.461, 8.204, 15.222], [10.263, 0.025, 16.754], [6.358, 9.554, 18.885], [6.671, 7.547, 15.95], [3.996, 4.289, 14.397], [3.101, 6.048, 19.801], [7.616, 3.58, 15.569], [2.302, 10.292, 13.278], [4.209, 3.857, 19.418], [3.098, 4.87, 13.036], [8.339, 0.879, 17.237], [1.199, 6.641, 13.6], [0.804, 7.516, 20.759], [1.657, 3.024, 15.603], [7.654, 0.46, 18.788], [7.412, 1.585, 14.858]]}, "structure_after_r2SCAN": {"cell_angstrom": [10.5, 10.5, 30.0], "elements": "O Si O Si O O O Si Si Si Si O O O O O O O Si O O O O O O O O Si Si O O O Si Si Si Si O O O O O Si O Si Si O O Si O O O Si Si Si O O Si O O O O O O O O O O Si Si O O Si O O O Hf Hf O O O O Hf Hf O O Hf O O O Hf Hf O Hf O O O O O O Hf Hf Hf O Hf Hf O O O O O O O O O Hf Hf Hf O O O O Hf Hf O O O Hf O O Hf O Hf Hf O Hf O O O O Hf O O O O O O O O O O Ge O Ge O Pa O O Ge O Pa Ge O O O O O Ge Ge O", "tags": "0001110010001000011100110010001011000011000011100001111111001111101111101221112211222212211111211122221112111111111222212222221111212121221222221111111111111111111111111", "positions_angstrom": [[5.39, 8.342, 6.112], [2.246, 3.444, 6.196], [2.34, 6.485, 8.18], [3.638, 9.133, 10.917], [9.032, 5.39, 10.807], [3.998, 5.495, 15.652], [1.194, 2.421, 5.478], [0.856, 8.887, 6.695], [7.825, 4.429, 10.399], [4.861, 2.137, 6.811], [2.404, 6.354, 6.551], [0.125, 1.775, 7.804], [9.685, 9.486, 10.748], [1.341, 10.381, 6.257], [5.27, 7.155, 8.428], [6.27, 3.005, 6.823], [5.158, 4.375, 8.671], [0.897, 4.685, 11.794], [2.736, 1.547, 10.868], [1.057, 4.15, 14.434], [3.773, 2.955, 5.904], [7.704, 4.504, 8.706], [8.83, 0.228, 12.915], [0.741, 9.643, 13.091], [3.962, 6.274, 6.182], [1.108, 8.76, 8.292], [2.567, 8.134, 10.264], [6.443, 4.4, 7.675], [5.823, 9.786, 6.726], [7.312, 9.922, 6.137], [7.491, 0.345, 10.436], [1.628, 7.661, 5.956], [6.712, 5.414, 13.025], [7.116, 1.757, 11.065], [0.986, 2.712, 8.784], [5.941, 8.342, 9.283], [6.418, 5.698, 6.683], [5.719, 9.681, 8.355], [3.504, 0.182, 10.412], [3.137, 10.507, 14.795], [4.353, 1.982, 8.362], [0.433, 1.247, 6.3], [5.031, 0.62, 6.252], [8.786, 10.09, 6.69], [9.729, 9.483, 12.386], [5.122, 8.56, 10.645], [3.403, 9.15, 12.506], [1.553, 7.498, 9.194], [9.752, 8.802, 6.427], [9.444, 0.815, 5.838], [1.853, 4.984, 5.861], [1.572, 5.1, 13.204], [0.075, 5.132, 10.495], [6.157, 8.188, 14.495], [9.409, 4.013, 16.766], [3.538, 2.956, 10.609], [7.402, 0.533, 13.617], [5.995, 2.5, 10.223], [0.121, 3.906, 9.431], [8.699, 10.322, 8.305], [7.536, 8.323, 9.617], [6.664, 5.07, 11.421], [8.057, 4.944, 13.829], [0.487, 6.591, 9.936], [1.428, 1.709, 9.958], [2.088, 3.343, 7.795], [0.992, 9.23, 18.687], [8.403, 9.715, 9.761], [4.702, 3.047, 9.496], [8.244, 2.93, 10.963], [6.648, 9.64, 14.002], [5.295, 6.881, 6.826], [5.967, 6.519, 18.543], [8.014, 0.632, 24.458], [7.686, 9.382, 22.645], [5.194, 5.728, 20.25], [10.183, 9.302, 20.303], [8.906, 7.606, 20.659], [10.455, 0.637, 24.407], [5.158, 9.389, 22.448], [9.991, 6.599, 15.98], [2.27, 7.658, 18.946], [1.324, 4.132, 22.934], [2.764, 4.131, 24.46], [5.205, 7.637, 24.407], [9.16, 5.882, 24.034], [6.426, 0.637, 20.936], [8.014, 4.132, 24.462], [2.437, 2.382, 22.646], [10.481, 2.284, 20.213], [10.59, 7.814, 14.569], [3.337, 9.04, 19.877], [5.564, 2.423, 20.208], [8.965, 9.195, 18.6], [2.764, 0.631, 24.46], [9.019, 0.723, 20.124], [3.539, 7.747, 17.335], [9.493, 9.41, 15.433], [7.686, 2.384, 22.646], [3.909, 5.882, 24.035], [3.91, 9.381, 24.033], [6.574, 4.134, 22.935], [9.382, 3.917, 20.009], [10.098, 5.757, 20.359], [7.636, 7.75, 19.112], [2.436, 9.382, 22.645], [3.065, 10.401, 17.346], [8.834, 6.182, 18.558], [0.804, 1.592, 15.54], [1.207, 4.422, 20.782], [3.47, 2.835, 15.006], [6.403, 4.225, 20.844], [0.84, 5.839, 18.508], [0.464, 1.243, 18.377], [2.411, 4.23, 19.027], [1.323, 0.632, 22.934], [9.16, 2.383, 24.035], [10.455, 4.138, 24.404], [10.409, 2.39, 22.45], [6.764, 1.979, 18.76], [8.015, 7.632, 24.459], [1.324, 7.633, 22.932], [9.16, 9.382, 24.034], [2.764, 7.631, 24.458], [10.408, 9.392, 22.448], [10.408, 5.891, 22.448], [5.186, 9.649, 20.369], [6.491, 4.834, 16.456], [2.035, 2.424, 19.67], [5.226, 6.638, 16.63], [2.436, 5.881, 22.645], [2.373, 0.437, 19.118], [6.574, 7.632, 22.934], [1.949, 3.751, 17.167], [6.573, 0.632, 22.933], [5.749, 4.263, 13.805], [7.687, 5.882, 22.648], [10.455, 7.638, 24.404], [6.165, 7.671, 20.731], [3.909, 2.382, 24.036], [5.159, 2.388, 22.451], [5.204, 4.136, 24.406], [5.205, 0.634, 24.406], [5.158, 5.891, 22.45], [9.294, 8.087, 13.03], [6.22, 6.948, 13.386], [2.355, 1.381, 12.435], [1.052, 0.387, 20.827], [4.186, 0.922, 19.9], [1.498, 8.699, 15.804], [9.943, 5.566, 17.316], [6.54, 1.394, 12.532], [3.196, 9.191, 16.029], [4.62, 8.278, 15.175], [10.407, 0.011, 16.755], [6.554, 9.612, 18.841], [6.835, 7.571, 15.848], [4.077, 4.343, 14.365], [3.286, 6.106, 19.737], [7.687, 3.627, 15.509], [2.382, 10.344, 13.271], [4.384, 3.913, 19.365], [3.174, 4.87, 12.988], [8.51, 0.898, 17.209], [1.28, 6.625, 13.561], [0.997, 7.572, 20.699], [1.786, 3.013, 15.578], [7.796, 0.529, 18.753], [7.592, 1.635, 14.802]]}, "run_times": ["melt and quench of 2 cells with the learned potential PET-MAD, 64 runs (169 atoms): 3,075 to 6,263 s each on 4 vCPUs (AMD EPYC, Intel Xeon).", "r²SCAN relaxation, 128 runs (169 atoms): 196 to 2,552 s each on 16 vCPUs (AMD EPYC, Intel Xeon).", "HSE06 single point, 4 runs (169 atoms): 433 to 587 s each on 16 vCPUs (AMD EPYC)."]}